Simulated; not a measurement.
{"material": "amorphous Ti₀.₆Zr₀.₄O₁.₂₂N₀.₅₂ on 4H-SiC", "family": "amorphous insulators on GaN and silicon carbide", "design": {"channel": "4H-SiC", "host": "Ti", "guest": "Zr", "share": 0.4, "nitrogen": 0.3}, "what": "one cell of amorphous Ti₀.₆Zr₀.₄O₁.₂₂N₀.₅₂", "formula": "Ti23Zr15N20O46", "method": "Quenched from the melt with the learned potential PET-MAD, which also gave the vibrations, and relaxed with its cell in r²SCAN (our DFT code). The gap with vibrations is from one snapshot, so its difference from the gap at rest is noisy. A gap is at Γ. It passes over one filled level for every 20 anions, and up to as many empty ones that are spread over fewer than ten atoms. The optical permittivity is from r²SCAN in VASP.", "check_against_measurements": {"summary": "Barriers for holes were compared with 18 photoemission values from three groups, mostly of simple oxides on GaN. A change of insulator within one group's values was 0.63 eV off, against 1.03 eV for predicting no change, but among the metal oxides alone it was hardly better than predicting no change. Barriers for electrons failed the same check (1.6 eV off, no better than no change), and oxynitrides, the interface's own dipole and the other properties are unchecked.", "properties": {"barrier for holes": {"bar": "missed, with an error in a change of 0.63 eV, where 0.5 was allowed and predicting no change gives 1.03", "least_change_taken_as_resolved": "0.65 eV"}}, "failed": {"barrier for electrons": "an error in a change of 1.63 eV, against a bar of 0.50 and 1.60 for predicting no change"}}, "known_limit": "Against 12 measured cases on GaN and SiC, ten of this method's conduction edges were within about 0.8 eV, as often high as low. MgO's was about 3 eV too low, and that of an oxide of Al and Ti 1.5 eV too high. So a change in the barrier for electrons between insulators was no better than predicting none.", "caveats": ["By our own rule, a cell is partly crystallised if its cations' strongest Bragg peak is over half a perfect crystal's. Glassy ones have 0.15 to 0.4 of it, and some lie between.", "The hybrid's gaps of these glasses can miss those of real films by about 2 eV either way. Silica's is 9.9 eV against a measured 8.9 (Afanas'ev and Stesmans, 2000), and MgO's barriers on GaN are 2.3 eV for holes and 0.1 for electrons, against a measured 1.2 and 2.8 (Supardan and colleagues, 2019)."], "quench_ps": 13.8, "partly_crystallised": false, "density_g_cm3": 4.477, "optical_permittivity_zz": 6.111, "gap_ev": {"r2scan": 2.601, "hse06": 3.541, "dielectric_dependent_pbe0": 3.59, "dielectric_dependent_pbe0_with_vibrations": 3.48}, "cations": {"Ti": {"anions_around": 5.391, "median_bond_angstrom": 1.95}, "Zr": {"anions_around": 6.6, "median_bond_angstrom": 2.185}}, "largest_force_left_ev_angstrom": 0.058, "structure_from_learned_potential": {"lattice_angstrom": [[10.853, 0.0, 0.0], [0.0, 10.853, 0.0], [0.0, 0.0, 10.853]], "sites_fractional": [["N", 0.1896, 0.1475, 0.2253], ["O", 0.2251, 0.312, 0.5155], ["Ti", 0.6697, 0.5344, 0.8524], ["O", 0.5758, 0.147, 0.6007], ["Ti", 0.2309, 0.8158, 0.9387], ["Zr", 0.4407, 0.0598, 0.8457], ["O", 0.9713, 0.9268, 0.0254], ["N", 0.3636, 0.5219, 0.6549], ["Zr", 0.012, 0.7518, 0.1017], ["O", 0.4377, 0.3492, 0.9806], ["O", 0.2375, 0.0786, 0.481], ["O", 0.592, 0.4157, 0.7498], ["Ti", 0.4721, 0.4062, 0.3103], ["O", 0.1012, 0.7016, 0.928], ["O", 0.2929, 0.7885, 0.5368], ["Ti", 0.4265, 0.4375, 0.7929], ["Ti", 0.7099, 0.0496, 0.8179], ["N", 0.9934, 0.9187, 0.2564], ["Zr", 0.0662, 0.5303, 0.3281], ["O", 0.5726, 0.8053, 0.0747], ["Ti", 0.5082, 0.7487, 0.9087], ["O", 0.044, 0.1625, 0.9684], ["Ti", 0.6286, 0.7709, 0.6829], ["Ti", 0.6597, 0.7917, 0.2219], ["O", 0.6941, 0.1525, 0.1149], ["Zr", 0.6649, 0.0023, 0.4877], ["O", 0.9256, 0.8621, 0.8077], ["O", 0.4713, 0.3155, 0.4543], ["Zr", 0.3792, 0.1835, 0.5719], ["O", 0.126, 0.1371, 0.7164], ["N", 0.6808, 0.7059, 0.84], ["Zr", 0.8672, 0.3173, 0.362], ["O", 0.9985, 0.7009, 0.4079], ["Ti", 0.4081, 0.8984, 0.4347], ["O", 0.9619, 0.4553, 0.4847], ["N", 0.1811, 0.3389, 0.0535], ["Zr", 0.2513, 0.5322, 0.0558], ["Ti", 0.1546, 0.9696, 0.2313], ["O", 0.8184, 0.0529, 0.9485], ["N", 0.7049, 0.4442, 0.4307], ["O", 0.3534, 0.2727, 0.74], ["Ti", 0.8858, 0.8202, 0.3528], ["Ti", 0.1161, 0.7252, 0.5445], ["N", 0.1273, 0.61, 0.1705], ["Ti", 0.6357, 0.6006, 0.4093], ["O", 0.4837, 0.0493, 0.4012], ["N", 0.7066, 0.1867, 0.3915], ["Ti", 0.1462, 0.2103, 0.4126], ["N", 0.7163, 0.9349, 0.6631], ["O", 0.2818, 0.8922, 0.3071], ["N", 0.7017, 0.9628, 0.2625], ["N", 0.2025, 0.5735, 0.4732], ["Zr", 0.3473, 0.2367, 0.1154], ["Ti", 0.7931, 0.5653, 0.1365], ["O", 0.069, 0.8916, 0.5879], ["O", 0.3892, 0.9016, 0.9385], ["N", 0.8058, 0.3051, 0.6059], ["O", 0.7089, 0.4558, 0.0059], ["O", 0.9122, 0.1869, 0.2095], ["Zr", 0.1744, 0.4704, 0.6491], ["N", 0.6009, 0.1746, 0.8639], ["O", 0.3355, 0.4288, 0.2161], ["N", 0.8322, 0.7491, 0.1872], ["Zr", 0.9377, 0.6748, 0.8177], ["Ti", 0.1922, 0.9932, 0.6676], ["N", 0.8824, 0.4718, 0.2391], ["O", 0.9924, 0.1926, 0.4808], ["O", 0.8971, 0.6277, 0.0004], ["O", 0.7229, 0.7485, 0.3956], ["O", 0.0746, 0.3384, 0.3016], ["Ti", 0.3592, 0.6244, 0.5224], ["N", 0.194, 0.8815, 0.0896], ["Ti", 0.9522, 0.2269, 0.6504], ["Ti", 0.882, 0.8897, 0.6386], ["O", 0.6482, 0.6211, 0.5881], ["Ti", 0.6481, 0.2825, 0.5178], ["N", 0.3628, 0.0219, 0.6768], ["Ti", 0.587, 0.1124, 0.2428], ["O", 0.8324, 0.5168, 0.7758], ["O", 0.6413, 0.5969, 0.2267], ["O", 0.8516, 0.9468, 0.4709], ["Zr", 0.8173, 0.5023, 0.5904], ["O", 0.1552, 0.9343, 0.8279], ["O", 0.4901, 0.8113, 0.3007], ["Zr", 0.6134, 0.2912, 0.011], ["O", 0.0475, 0.3471, 0.7336], ["O", 0.2385, 0.4561, 0.8509], ["O", 0.4708, 0.7648, 0.7421], ["N", 0.525, 0.283, 0.2013], ["Zr", 0.184, 0.2673, 0.8676], ["O", 0.8593, 0.7234, 0.6314], ["N", 0.3486, 0.6972, 0.0227], ["Ti", 0.0709, 0.2404, 0.1389], ["O", 0.4967, 0.5676, 0.8928], ["O", 0.307, 0.145, 0.9516], ["Ti", 0.9871, 0.0152, 0.8841], ["O", 0.5408, 0.8524, 0.5259], ["O", 0.4664, 0.569, 0.397], ["N", 0.0792, 0.6315, 0.6811], ["Zr", 0.8422, 0.0264, 0.1409], ["O", 0.8936, 0.086, 0.7323], ["O", 0.593, 0.9395, 0.8614], ["Zr", 0.3941, 0.8597, 0.1409], ["O", 0.4461, 0.0549, 0.1489]]}, "structure_after_r2scan": {"lattice_angstrom": [[11.259, 0.117, -0.181], [0.117, 10.593, -0.316], [-0.181, -0.316, 10.853]], "sites_fractional": [["N", 0.1701, 0.1314, 0.2027], ["O", 0.2186, 0.3004, 0.5255], ["Ti", 0.6916, 0.5249, 0.8399], ["O", 0.639, 0.1504, 0.6272], ["Ti", 0.246, 0.805, 0.9583], ["Zr", 0.4041, 0.0035, 0.8333], ["O", 0.9359, 0.9535, 0.0326], ["N", 0.3698, 0.5274, 0.657], ["Zr", 0.0266, 0.7659, 0.1087], ["O", 0.388, 0.401, 0.0556], ["O", 0.237, 0.0735, 0.4298], ["O", 0.6162, 0.4365, 0.6901], ["Ti", 0.437, 0.3833, 0.357], ["O", 0.115, 0.7004, 0.9364], ["O", 0.2593, 0.7886, 0.5609], ["Ti", 0.4699, 0.4171, 0.7545], ["Ti", 0.6629, 0.1467, 0.8002], ["N", 0.0324, 0.8978, 0.2785], ["Zr", 0.0623, 0.529, 0.3161], ["O", 0.5851, 0.7885, 0.0663], ["Ti", 0.5056, 0.7226, 0.9237], ["O", 0.0451, 0.1563, 0.9418], ["Ti", 0.6127, 0.7705, 0.6818], ["Ti", 0.675, 0.8011, 0.2194], ["O", 0.6566, 0.1866, 0.102], ["Zr", 0.6814, 0.004, 0.4744], ["O", 0.9378, 0.8659, 0.8094], ["O", 0.4804, 0.2971, 0.4957], ["Zr", 0.3588, 0.1751, 0.5607], ["O", 0.1584, 0.1144, 0.7062], ["N", 0.6659, 0.6933, 0.8324], ["Zr", 0.8666, 0.3207, 0.3553], ["O", 0.9913, 0.6909, 0.4106], ["Ti", 0.3955, 0.8967, 0.481], ["O", 0.9605, 0.4568, 0.4708], ["N", 0.1704, 0.3296, 0.0535], ["Zr", 0.2374, 0.5229, 0.0286], ["Ti", 0.1795, 0.9623, 0.268], ["O", 0.795, 0.1078, 0.9195], ["N", 0.7064, 0.4498, 0.4334], ["O", 0.3574, 0.2748, 0.727], ["Ti", 0.9051, 0.8272, 0.3534], ["Ti", 0.1002, 0.7062, 0.5551], ["N", 0.1265, 0.6084, 0.1678], ["Ti", 0.6173, 0.6347, 0.3994], ["O", 0.4957, 0.0229, 0.4393], ["N", 0.6978, 0.1876, 0.387], ["Ti", 0.151, 0.2233, 0.3838], ["N", 0.7083, 0.9052, 0.6452], ["O", 0.3116, 0.8595, 0.3283], ["N", 0.6892, 0.9812, 0.238], ["N", 0.1977, 0.565, 0.4756], ["Zr", 0.3295, 0.2261, 0.1327], ["Ti", 0.8114, 0.5753, 0.1341], ["O", 0.0557, 0.8834, 0.5905], ["O", 0.4055, 0.8945, 0.9772], ["N", 0.8269, 0.3095, 0.5916], ["O", 0.7133, 0.4778, 0.0094], ["O", 0.8969, 0.1932, 0.1892], ["Zr", 0.1896, 0.4585, 0.6542], ["N", 0.5765, 0.2807, 0.8689], ["O", 0.2923, 0.3231, 0.3084], ["N", 0.8475, 0.7578, 0.1966], ["Zr", 0.9562, 0.6712, 0.8181], ["Ti", 0.1937, 0.953, 0.6606], ["N", 0.8881, 0.4711, 0.231], ["O", 0.0023, 0.1955, 0.4552], ["O", 0.9087, 0.6407, 0.996], ["O", 0.7136, 0.7929, 0.3971], ["O", 0.0613, 0.3321, 0.2829], ["Ti", 0.3502, 0.6288, 0.5262], ["N", 0.2056, 0.8766, 0.1096], ["Ti", 0.9636, 0.2186, 0.6248], ["Ti", 0.8754, 0.8914, 0.6411], ["O", 0.6711, 0.6425, 0.5702], ["Ti", 0.6652, 0.3007, 0.5235], ["N", 0.3642, 0.9986, 0.6361], ["Ti", 0.5818, 0.1364, 0.2431], ["O", 0.8438, 0.5182, 0.7702], ["O", 0.6734, 0.6016, 0.237], ["O", 0.8615, 0.9603, 0.4765], ["Zr", 0.8257, 0.5204, 0.5761], ["O", 0.2282, 0.9046, 0.8152], ["O", 0.5203, 0.7708, 0.2882], ["Zr", 0.5697, 0.3643, 0.0395], ["O", 0.0598, 0.3297, 0.7195], ["O", 0.2226, 0.4464, 0.8505], ["O", 0.4687, 0.8, 0.7764], ["N", 0.5048, 0.3022, 0.2242], ["Zr", 0.1851, 0.2546, 0.8602], ["O", 0.8893, 0.713, 0.6284], ["N", 0.3575, 0.6789, 0.0191], ["Ti", 0.06, 0.2287, 0.1208], ["O", 0.5127, 0.5257, 0.8916], ["O", 0.3224, 0.1475, 0.9429], ["Ti", 0.9394, 0.034, 0.8818], ["O", 0.4879, 0.7649, 0.5304], ["O", 0.4567, 0.5561, 0.3976], ["N", 0.0913, 0.6178, 0.6951], ["Zr", 0.7996, 0.059, 0.1108], ["O", 0.9095, 0.0785, 0.7093], ["O", 0.5762, 0.0214, 0.8451], ["Zr", 0.4102, 0.8488, 0.1647], ["O", 0.4327, 0.0564, 0.1853]]}, "run_times": ["r²SCAN and HSE06 on the channel's crystal in our DFT code (8 atoms): 8 s on 16 vCPUs (Intel Xeon).", "melt, quench and vibrations of the glass with PET-MAD, 6 runs (104 atoms): 2,032 to 2,480 s each on 4 vCPUs (AMD EPYC).", "r²SCAN relaxation of the glass in our DFT code, 6 runs (104 atoms): 217 to 695 s each on 16 vCPUs (Intel Xeon).", "levels of the glass in our DFT code, once with HSE06 and twice with dielectric-dependent PBE0, 6 runs (104 atoms): 443 to 701 s each on 16 vCPUs (Intel Xeon).", "melt and quench of the insulator on the channel with PET-MAD, 10 runs (280 atoms): 1,261 to 2,161 s each on 16 vCPUs (AMD EPYC).", "r²SCAN relaxation of the stack in our DFT code, 10 runs (376 atoms): 255 to 685 s each on 16 vCPUs (Intel Xeon)."]}